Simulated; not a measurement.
{"formula": "BiGaSe3", "space_group": "P2_1/m", "property": "refractive index and optical absorption", "method": {"name": "r²SCAN with spin–orbit coupling, by independent particles, with the shift that would give HSE06's gap without the coupling, and without excitons, local fields or phonons", "program": "dft", "known_error": "In our tests it missed 15 measured gaps of compounds of Tl, Pb or Bi by 0.4 eV on average, mostly too low, and eight refractive indices were 4% too high."}, "notes": ["Each transition is smeared by 0.1 eV, which limits how well an onset is placed.", "The remaining notes are on the crystal's structure and ground state.", "The ground state's two gaps alone don't show whether spin–orbit coupling has inverted the bands.", "Without spin–orbit coupling, the gap in r²SCAN+rVV10 of a compound of Pb, Bi or Po can be far wider than the real one, as it is in PbTe and Bi₂Te₃.", "With spin–orbit coupling a gap in r²SCAN+rVV10 is usually too narrow, unless the bands are inverted, so it needn't be nearer the real one than the gap without."], "caution": "Some of these results are doubtful; see the notes after them.", "values": {"refractive_index_at_long_wavelengths": 3.12, "electronic_permittivity": 9.76, "refractive_index_at_589_nm": 3.43, "refractive_index_at_589_nm_by_polarisation": {"along b": 3.18, "at 13° from c": 3.2, "at 14° from a": 3.87}, "birefringence_at_long_wavelengths": 0.567, "birefringence_at_589_nm": 0.688, "abbe_number": null, "onset_of_direct_absorption_at_1_per_μm_eV": 1.4, "onset_above_band_gap_eV": 0.66, "onset_of_direct_absorption_at_10_per_μm_eV": 1.73, "direct_absorption_at_589_nm_per_μm": 23, "efficiency_of_an_ideal_solar_cell_0.5_μm_thick_by_direct_absorption_percent": 14.5}, "structure": {"cell": {"a": 7.664, "b": 3.89, "c": 10.045, "beta": 89.85}, "sites": [["Bi", "2e", 0.2114, 0.25, 0.0657], ["Ga", "2e", 0.4475, 0.25, 0.6215], ["Se", "2e", 0.01, 0.25, 0.8204], ["Se", "2e", 0.5048, 0.25, 0.8479], ["Se", "2e", 0.7086, 0.25, 0.4728]], "relaxed_in": "r²SCAN+rVV10", "starting_structure": "a calculated one from the Alexandria database"}, "ground_state": {"method": "r²SCAN+rVV10", "program": "dft", "energy_above_hull_meV_per_atom": 102, "magnetic_order": "none"}, "notes_on_the_results": {"notes": ["Every transition is moved up by 0.33 eV, which without the coupling would make the least direct gap 1.24 eV, as in HSE06. The coupling narrows r²SCAN's least direct gap by 0.26 eV, to 0.66 eV, which the shift makes 0.98 eV. It narrows r²SCAN's band gap by 0.26 eV, and the same change turns the 1.00 eV in HSE06 into 0.74 eV.", "Direct absorption that is under 1 per μm, but can still matter in a thick piece, begins at the least direct gap of 0.98 eV. The absorption at 589 nm is rough: near that height above the edge, a sum on this k-mesh without the coupling is up to 20% off the converged absorption. The absorption that is given below without the coupling is the converged one.", "Some polarisation reaches 1 per μm at 1.37 eV, and at 1.60 eV all of them do, a spread of 0.23 eV. The first polarisation lies at 8° from a and the last along c, 84° apart.", "Up to 8 eV, the mean ε₂, smoothed by 0.1 eV, has peaks of 7.3 at 2.1 eV and 11 at 4.9 eV.", "Light of 589 nm lies above the direct gap, so the index there is the real part of a complex one, which we haven't tested and which can change fast with the wavelength. The mean index doesn't rise from 656 nm to 486, where it is 3.79 and 3.16, so it has no Abbe number.", "Sunlight (AM1.5G) offers 58.2 mA/cm² above the band gap of 0.74 eV, of which a film 500 nm thick on a mirror, with no reflection at its front, absorbs 35.0 by direct transitions. With only the radiative loss of a perfect absorber with that gap, a film's efficiency would be 14.5%.", "Without the coupling, by the same functional and shift, absorption would reach 1 per μm at 1.72 eV, which is 0.72 eV above its band gap of 1.00 eV; the spread between polarisations would be 0.37 eV; at 589 nm the absorption would be 5.6 per μm and the index 3.55; a film's efficiency would be 14.6%.", "The remaining notes are on the crystal's structure and ground state.", "Another structure of this formula, one from Alexandria in space group Ama2, lies 67 meV per atom below the crystal."]}, "run_times": {"this_property": ["r²SCAN single point, 2 runs (10 atoms): 10 s (36 k-points) and 18 s (120 k-points) on 4 vCPUs (AMD EPYC).", "r²SCAN single point with band energies (10 atoms, 72 k-points, bands at 151 k-points): 11 s on 16 vCPUs (AMD EPYC).", "r²SCAN single point with band energies, 3 runs (10 atoms, 72 k-points): from 15 s (bands at 10 k-points) to 25 s (bands at 40 k-points) on 4 vCPUs (AMD EPYC), summing to 62 s.", "HSE06 single point with band energies (10 atoms, 72 k-points, bands at 6 k-points): 29 s on 16 vCPUs (AMD EPYC).", "r²SCAN+SOC single point with band energies (10 atoms, 60 k-points, with a search for the band edges over many further k-points): 25 s on 16 vCPUs (AMD EPYC).", "r²SCAN+SOC ground state and band symmetries (10 atoms, 128 k-points): 2.2 min on 16 vCPUs (Intel Xeon).", "r²SCAN+SOC single point with independent-particle optics (10 atoms, 120 k-points, 960-point k-mesh for the optics, 258 bands): 7.3 min on 16 vCPUs (AMD EPYC).", "r²SCAN single point with independent-particle optics (10 atoms, 120 k-points, 960-point k-mesh for the optics, 129 bands): 50 s on 16 vCPUs (AMD EPYC).", "r²SCAN single point with independent-particle optics (10 atoms, 120 k-points, 60-point k-mesh for the optics, 129 bands, k·p interpolation between the k-points): 91 s on 4 vCPUs (AMD EPYC).", "Together these used 3.3 vCPU-hours."]}}